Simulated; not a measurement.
{"formula": "C6H14N4O2", "space_group": "C2/c", "property": "band gap under pressure", "method": {"name": "r²SCAN+rVV10, from cells of slightly less and more volume with the shape and atoms relaxed, at 0 K", "program": "dft", "known_error": "In our tests of r²SCAN on nine mostly stiff crystals without moments, the gap's dE/d ln V was on average 1.0 eV from the measured one and its dE/dP 7 meV per GPa, though a soft crystal's error per GPa can be many times that."}, "notes": ["Its molecules, chains or layers are only weakly bound to one another, so the modulus, and any slope per GPa, is rough.", "The remaining notes are on the crystal's structure and ground state.", "In a crystal of molecules, the gap in r²SCAN+rVV10 was typically 35 to 45% narrower than by G₀W₀ in our tests."], "caution": "The crystal's structure or ground state is in some doubt; see the notes after the results.", "structure": {"cell": {"a": 12.161, "b": 7.361, "c": 9.122, "beta": 103.33}, "sites": [["C", "8f", 0.0206, 0.0781, 0.0538], ["C", "8f", 0.0796, 0.2227, 0.9814], ["C", "8f", 0.1624, 0.476, 0.5446], ["H", "8f", 0.022, 0.2752, 0.88], ["H", "8f", 0.0511, 0.1398, 0.4106], ["H", "8f", 0.0791, 0.0262, 0.1552], ["H", "8f", 0.1086, 0.361, 0.1937], ["H", "8f", 0.1522, 0.1627, 0.9467], ["H", "8f", 0.1938, 0.3779, 0.7594], ["H", "8f", 0.2384, 0.2379, 0.6259], ["O", "8f", 0.1732, 0.455, 0.4118], ["N", "8f", 0.1166, 0.3709, 0.086], ["N", "8f", 0.1956, 0.3483, 0.6513]], "relaxed_in": "r²SCAN+rVV10", "starting_structure": "a measured one from the Crystallography Open Database"}, "values": {"gap_slope_with_pressure_meV_per_GPa": -101, "gap_slope_with_log_volume_eV": 1.82, "least_direct_gap_slope_with_log_volume_eV": 2.08, "hydrostatic_bulk_modulus_GPa": 18.0}, "ground_state": {"method": "r²SCAN+rVV10", "program": "dft", "energy_above_hull_meV_per_atom": 60, "band_gap_eV": 5.61, "magnetic_order": "none"}, "notes_on_the_results": {"notes": ["With 2% less and more volume (steps of 0.02 in ln V), and the shape and atoms relaxed, the pressure changes by +0.39 and −0.33 GPa, which is a bulk modulus of 18.0 GPa. Each 1% of volume changes a by 0.90%, b by −0.16% and c by 0.24%, and the angles too.", "The r²SCAN+rVV10 gap changes by −39 meV when squeezed and by +33 meV when stretched, so dE/d ln V is 1.82 eV and dE/dP is −101.0 meV per GPa.", "The least direct gap changes by −43 meV when squeezed and by +41 meV when stretched, so its dE/d ln V is 2.08 eV and its dE/dP is −115.6 meV per GPa.", "The remaining notes are on the crystal's structure and ground state.", "Its volume ends 7% smaller and its cell's a ends 7% shorter than in the measured structure from which it began. The calculation leaves out thermal and zero-point expansion."]}, "run_times": {"this_property": ["r²SCAN+rVV10 relaxation in a fixed cell, 7 runs (52 atoms, 100 k-points): from 29 s (1 step) to 69 s (8 steps) on 16 vCPUs (Intel Xeon), summing to 5.2 min.", "r²SCAN+rVV10 single point with band energies, 3 runs (52 atoms, 24 k-points, bands at 36 k-points): 5 to 14 s each on 16 vCPUs, summing to 31 s.", "Together these used 92 vCPU-minutes."]}}